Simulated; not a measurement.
{"formula": "MgP2", "space_group": "Pna2_1", "property": "quasiparticle band gap", "method": {"name": "G₀W₀ from r²SCAN, without phonons or spin–orbit coupling", "program": "dft", "known_error": "In our tests on 44 semiconductors without heavy atoms, none an oxide, G₀W₀ from r²SCAN missed the measured band gap by 0.15 eV on average, and was more often too wide."}, "notes": ["The DFT code gives the quasiparticle levels, and our own scripts extrapolate them in plane waves and k-points and interpolate them onto a denser mesh of k-points.", "Coordinates of k are in the reciprocal axes of the conventional cell."], "structure": {"cell": {"a": 9.845, "b": 5.373, "c": 5.243}, "sites": [["Mg", "4a", 0.1481, 0.1017, 0], ["P", "4a", 0.0047, 0.7274, 0.1435], ["P", "4a", 0.122, 0.4465, 0.3429]], "relaxed_in": "r²SCAN", "starting_structure": "a calculated one from the Alexandria database"}, "values": {"band_gap_eV": 2.3, "gap_type": "indirect", "valence_top_at": "near k = (0, 0, 0.17)", "conduction_bottom_at": "near k = (0.5, 0.08, 0.04)", "least_direct_gap_eV": 2.56, "least_direct_gap_at": "near k = (0.34, 0.06, 0.06)", "numerical_error_eV": 0.06, "quasiparticle_weight_at_valence_top": 0.75, "quasiparticle_weight_at_conduction_bottom": 0.78, "gap_between_the_same_states_in_r²SCAN_eV": 1.55, "gap_between_the_same_states_with_bare_exchange_eV": 7.0}, "ground_state": {"method": "r²SCAN", "program": "dft", "energy_above_hull_meV_per_atom": 63, "band_gap_eV": 1.55, "magnetic_order": "none"}, "notes_on_the_results": {"notes": ["On 18 k-points, with the screening and the empty bands cut off at 100 eV, G₀W₀'s gap is an unconverged 2.23 eV. Extrapolating the mesh, from 8 and 18 points, changes that by 0.00 eV. Extrapolating the basis, by runs with harder PAW files and cutoffs of up to 260 eV on a coarser mesh, and by a remainder that is fitted to higher cutoffs in small cells, changes it by +0.06 eV. An edge lies between the mesh's points, where the correction is interpolated. The numerical error is about ±0.06 eV, mostly from the basis."]}, "run_times": {"this_property": ["G₀W₀@r²SCAN quasiparticle energies with their ground state, 5 runs (12 atoms): from 13 s (2 k-points, 670 bands, 100 eV screening cutoff) to 72 s (18 k-points, 670 bands, 100 eV screening cutoff) on 4 vCPUs, summing to 2.8 min.", "G₀W₀@r²SCAN quasiparticle energies with their ground state (12 atoms, 2 k-points, 2,680 bands, 260 eV screening cutoff): 42 s on 16 vCPUs (Intel Xeon).", "r²SCAN single point with band energies (12 atoms, 36 k-points, bands at 7 k-points): 8 s on 4 vCPUs (Intel Xeon 6975P-C).", "Together these used 23 vCPU-minutes."]}}